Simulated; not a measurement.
{"material": "amorphous Si₀.₉Y₀.₁O₁.₆₇N₀.₁₉ on 3C-SiC", "family": "amorphous insulators on silicon, germanium and other cubic channels", "design": {"channel": "3C-SiC", "host": "Si", "guest": "Y", "share": 0.1, "nitrogen": 0.1}, "what": "one periodic stack of amorphous Si₀.₉Y₀.₁O₁.₆₇N₀.₁₉ and 3C-SiC(001), with two interfaces", "formula": "Y3C60N7O68Si97", "method": "A stack is periodic, with two abrupt interfaces on 3C-SiC(001), and has no native oxide, interlayer, hydrogen or fixed charge. Both of the channel's faces end in Si. The insulator has just enough extra anions to take the electrons of the faces' cut bonds. The insulator was melted and quenched between the faces by the learned potential PET-MAD, with every mass set to 25 u, under restraints that keep the channel whole, its back bonds free of anions, the anions apart and the film unpolarised. Then r²SCAN relaxed it for up to about eight steps at one k-point, with the channel's inner planes held, and lined up the two sides by the potentials at their atoms. The insulator's edges are medians over 6 cells of the glass alone, which PET-MAD quenched and r²SCAN relaxed. They are from PBE0 with 1/ε∞ of exact exchange, in one snapshot of PET-MAD's zero-point and 300 K vibrations. The channel's edges are HSE06's at r²SCAN's lattice, with the valence edge raised as spin–orbit coupling raises r²SCAN's. The code is our DFT code, but for the channel's lattice and spin–orbit shift and the glass's ε∞, which are VASP's.", "check_against_measurements": {"summary": "This method failed its check, against internal photoemission from one group on 12 channels and photoemission from seven groups on silicon. Between channels, a change in the insulator's conduction edge over the channel's valence edge was 0.68 eV off (root mean square), where 0.5 was allowed and predicting no change gives 0.70. A change of insulator was 0.69 eV off for electrons, against 0.64, and 0.87 for holes, against 0.92. Without silica, both were about twice as far off as predicting no change. Against internal photoemission, the conduction edges of insulators other than silica lay 0.5 eV too low on silicon, on average, and 0.5 eV too high on germanium. Barriers for holes were 0.7 eV too high on average, and Al₂O₃'s and HfO₂'s on silicon 0.9 to 2.3 eV too high. Nine of the alloy channels weren't compared, SiGe among them. The channel's gap, which the barrier for electrons subtracts, is unchecked, as are the density, the permittivity and the bonds.", "properties": {}}, "caveats": ["The potential feels no long-range field, and it sets where the ions near the interface end up, and so the interface's dipole. Melting eight pairs again in r²SCAN moved their mean barriers by up to 0.7 eV, and the standard errors leave that out.", "A stack has a gap if r²SCAN gives it over 0.3 eV at its one k-point. The others are averaged in, and the mean is unsound if they are the majority.", "By our own rule, a cell is partly crystallised if its cations' strongest Bragg peak is over half a perfect crystal's. Glassy ones have 0.15 to 0.4 of it, and some lie between.", "The hybrid's gaps of these glasses can miss those of real films by about 2 eV either way. Silica's is 9.9 eV against a measured 8.9 (Afanas'ev and Stesmans, 2000)."], "against_photoemission": "This very pair wasn't compared. In the check's SiO₂ on 3C-SiC, the insulator's conduction edge over the channel's valence edge is within 0.1 eV of one group's measured value, and the barrier for holes is 1.09 eV above what follows from that group's gap of the insulator. Nitrogen moves the valence edge, and this design may miss by another amount.", "this_stack": {"electron_barrier_ev": 2.232, "hole_barrier_ev": 3.429, "r2scan_gap_at_one_k_point_ev": 2.434}, "mean_of_all_stacks": {"electron_barrier_ev": 3.096, "hole_barrier_ev": 2.561, "percent_with_a_gap": 100.0}, "partly_crystallised": false, "strongest_bragg_peak_of_the_cations": 0.28, "mean_atom_of_the_channel_faces": {"bonds_to_insulator_anions": 2.0, "bonds_to_insulator_cations": 0.0, "bonds_along_the_face": 0.0, "share_with_under_four_bonds": 0.0}, "largest_force_left_ev_angstrom": 0.106, "quench_ps": 13.8, "structure_from_learned_potential": {"lattice_angstrom": [[8.708, 4.354, 0.0], [-4.354, 8.708, 0.0], [0.0, 0.0, 29.84]], "sites_fractional": [["Si", 0.0311, 0.0034, 0.4437], ["Si", 0.3182, 0.1054, 0.4346], ["Si", 0.2055, 0.4006, 0.4366], ["Si", 0.5001, 0.5003, 0.4365], ["Si", 0.3844, 0.7944, 0.4347], ["Si", 0.6638, 0.9021, 0.4424], ["Si", 0.6061, 0.2026, 0.436], ["Si", 0.9016, 0.2996, 0.4376], ["Si", 0.7975, 0.5986, 0.4389], ["Si", 0.097, 0.6988, 0.4373], ["C", 0.2546, 0.2527, 0.4004], ["C", 0.3513, 0.9496, 0.3994], ["C", 0.4469, 0.6478, 0.4002], ["C", 0.5519, 0.3512, 0.4007], ["C", 0.6482, 0.0484, 0.4013], ["C", 0.7483, 0.7564, 0.4062], ["C", 0.8496, 0.4506, 0.4015], ["C", 0.9553, 0.146, 0.4045], ["C", 0.0508, 0.8519, 0.4029], ["C", 0.1509, 0.5503, 0.4008], ["Si", 0.1016, 0.1996, 0.3654], ["Si", 0.1989, 0.9003, 0.3645], ["Si", 0.2987, 0.599, 0.364], ["Si", 0.4024, 0.3018, 0.3641], ["Si", 0.5008, 0.9996, 0.3638], ["Si", 0.5998, 0.701, 0.3657], ["Si", 0.7013, 0.4006, 0.3646], ["Si", 0.8029, 0.097, 0.3664], ["Si", 0.8986, 0.8039, 0.3669], ["Si", 0.9999, 0.5001, 0.365], ["C", 0.15, 0.05, 0.3283], ["C", 0.45, 0.15, 0.3283], ["C", 0.35, 0.45, 0.3283], ["C", 0.65, 0.55, 0.3283], ["C", 0.55, 0.85, 0.3283], ["C", 0.85, 0.95, 0.3283], ["C", 0.75, 0.25, 0.3283], ["C", 0.05, 0.35, 0.3283], ["C", 0.95, 0.65, 0.3283], ["C", 0.25, 0.75, 0.3283], ["Si", 0.0, 0.0, 0.2918], ["Si", 0.3, 0.1, 0.2918], ["Si", 0.2, 0.4, 0.2918], ["Si", 0.5, 0.5, 0.2918], ["Si", 0.4, 0.8, 0.2918], ["Si", 0.7, 0.9, 0.2918], ["Si", 0.6, 0.2, 0.2918], ["Si", 0.9, 0.3, 0.2918], ["Si", 0.8, 0.6, 0.2918], ["Si", 0.1, 0.7, 0.2918], ["C", 0.25, 0.25, 0.2553], ["C", 0.35, 0.95, 0.2553], ["C", 0.45, 0.65, 0.2553], ["C", 0.55, 0.35, 0.2553], ["C", 0.65, 0.05, 0.2553], ["C", 0.75, 0.75, 0.2553], ["C", 0.85, 0.45, 0.2553], ["C", 0.95, 0.15, 0.2553], ["C", 0.05, 0.85, 0.2553], ["C", 0.15, 0.55, 0.2553], ["Si", 0.1, 0.2, 0.2189], ["Si", 0.2, 0.9, 0.2189], ["Si", 0.3, 0.6, 0.2189], ["Si", 0.4, 0.3, 0.2189], ["Si", 0.5, 1.0, 0.2189], ["Si", 0.6, 0.7, 0.2189], ["Si", 0.7, 0.4, 0.2189], ["Si", 0.8, 0.1, 0.2189], ["Si", 0.9, 0.8, 0.2189], ["Si", 1.0, 0.5, 0.2189], ["C", 0.15, 0.05, 0.1824], ["C", 0.45, 0.15, 0.1824], ["C", 0.35, 0.45, 0.1824], ["C", 0.65, 0.55, 0.1824], ["C", 0.55, 0.85, 0.1824], ["C", 0.85, 0.95, 0.1824], ["C", 0.75, 0.25, 0.1824], ["C", 0.05, 0.35, 0.1824], ["C", 0.95, 0.65, 0.1824], ["C", 0.25, 0.75, 0.1824], ["Si", 0.0, 0.0, 0.1459], ["Si", 0.3, 0.1, 0.1459], ["Si", 0.2, 0.4, 0.1459], ["Si", 0.5, 0.5, 0.1459], ["Si", 0.4, 0.8, 0.1459], ["Si", 0.7, 0.9, 0.1459], ["Si", 0.6, 0.2, 0.1459], ["Si", 0.9, 0.3, 0.1459], ["Si", 0.8, 0.6, 0.1459], ["Si", 0.1, 0.7, 0.1459], ["C", 0.25, 0.25, 0.1094], ["C", 0.35, 0.95, 0.1094], ["C", 0.45, 0.65, 0.1094], ["C", 0.55, 0.35, 0.1094], ["C", 0.65, 0.05, 0.1094], ["C", 0.75, 0.75, 0.1094], ["C", 0.85, 0.45, 0.1094], ["C", 0.95, 0.15, 0.1094], ["C", 0.05, 0.85, 0.1094], ["C", 0.15, 0.55, 0.1094], ["Si", 0.0992, 0.201, 0.0733], ["Si", 0.1979, 0.9032, 0.0738], ["Si", 0.2983, 0.6037, 0.0736], ["Si", 0.4025, 0.3036, 0.0718], ["Si", 0.5006, 0.0025, 0.0739], ["Si", 0.598, 0.698, 0.0729], ["Si", 0.6947, 0.3965, 0.0707], ["Si", 0.8, 0.0972, 0.0729], ["Si", 0.901, 0.7973, 0.0737], ["Si", 0.9995, 0.499, 0.0733], ["C", 0.1487, 0.0524, 0.037], ["C", 0.4527, 0.1516, 0.0354], ["C", 0.347, 0.4569, 0.036], ["C", 0.6399, 0.546, 0.0322], ["C", 0.5503, 0.8519, 0.0389], ["C", 0.8523, 0.945, 0.0373], ["C", 0.7461, 0.2432, 0.034], ["C", 0.048, 0.3498, 0.0365], ["C", 0.9481, 0.6471, 0.0366], ["C", 0.2467, 0.7555, 0.0376], ["Si", 0.0002, 0.9985, 0.0015], ["Si", 0.2966, 0.1084, 0.0018], ["Si", 0.1971, 0.4034, 0.0013], ["Si", 0.4715, 0.5346, 0.9951], ["Si", 0.3941, 0.8231, 0.0041], ["Si", 0.7049, 0.8825, 0.0032], ["Si", 0.6065, 0.1662, 0.9965], ["Si", 0.8998, 0.2952, 0.0009], ["Si", 0.7994, 0.592, 0.0007], ["Si", 0.0983, 0.7019, 0.0018], ["O", 0.5198, 0.8373, 0.4635], ["O", 0.9811, 0.3913, 0.8717], ["O", 0.014, 0.1235, 0.6018], ["Si", 0.7712, 0.4561, 0.5702], ["O", 0.4942, 0.6251, 0.8803], ["O", 0.1102, 0.4832, 0.7996], ["O", 0.8921, 0.6946, 0.6933], ["O", 0.3466, 0.9634, 0.9765], ["O", 0.6464, 0.5502, 0.4624], ["O", 0.6391, 0.7513, 0.7242], ["O", 0.5485, 0.3819, 0.7567], ["Si", 0.6774, 0.989, 0.5407], ["O", 0.1954, 0.5592, 0.6266], ["N", 0.4664, 0.8654, 0.8117], ["Si", 0.6772, 0.4542, 0.7808], ["O", 0.7793, 0.1171, 0.7434], ["Si", 0.3949, 0.1165, 0.5727], ["Si", 0.4081, 0.029, 0.8377], ["O", 0.4604, 0.1542, 0.4618], ["O", 0.4724, 0.9234, 0.6949], ["O", 0.8046, 0.1489, 0.6592], ["O", 0.106, 0.0834, 0.7776], ["Si", 0.2288, 0.4876, 0.7617], ["O", 0.7355, 0.2451, 0.8848], ["Y", 0.5993, 0.9942, 0.7582], ["Si", 0.3966, 0.0727, 0.6789], ["N", 0.2465, 0.0172, 0.854], ["O", 0.7392, 0.5123, 0.8837], ["O", 0.1827, 0.059, 0.462], ["Si", 0.8153, 0.3758, 0.8643], ["N", 0.4638, 0.1348, 0.7949], ["O", 0.7509, 0.2529, 0.4618], ["Si", 0.7583, 0.7582, 0.6036], ["O", 0.247, 0.0814, 0.7025], ["O", 0.9012, 0.8337, 0.6213], ["Y", 0.6556, 0.3326, 0.6793], ["O", 0.9777, 0.9145, 0.8328], ["O", 0.6276, 0.5876, 0.8072], ["Si", 0.5296, 0.7716, 0.6809], ["O", 0.7113, 0.9818, 0.4878], ["Si", 0.4774, 0.4295, 0.5836], ["O", 0.6289, 0.7698, 0.6383], ["Y", 0.0843, 0.9591, 0.5537], ["O", 0.2434, 0.7479, 0.4627], ["O", 0.659, 0.0182, 0.9749], ["O", 0.1385, 0.7844, 0.67], ["Si", 0.9773, 0.8196, 0.6701], ["O", 0.9527, 0.9557, 0.699], ["O", 0.8709, 0.4407, 0.5283], ["O", 0.3939, 0.6773, 0.6787], ["O", 0.795, 0.5993, 0.5967], ["O", 0.752, 0.7398, 0.9756], ["Si", 0.8934, 0.1094, 0.7055], ["O", 0.3446, 0.602, 0.782], ["O", 0.4436, 0.6912, 0.9755], ["Si", 0.6495, 0.6325, 0.8596], ["O", 0.1878, 0.8203, 0.7906], ["O", 0.1268, 0.5227, 0.5392], ["O", 0.5268, 0.4338, 0.6357], ["O", 0.3953, 0.0711, 0.6261], ["Si", 0.3412, 0.7634, 0.7967], ["Si", 0.9033, 0.7671, 0.8328], ["Si", 0.4042, 0.4872, 0.8944], ["O", 0.1899, 0.7685, 0.5697], ["O", 0.6167, 0.4418, 0.5534], ["O", 0.1473, 0.5531, 0.9763], ["O", 0.8501, 0.4439, 0.9755], ["O", 0.7528, 0.7652, 0.8587], ["O", 0.0175, 0.2216, 0.7116], ["Si", 0.2286, 0.6426, 0.6715], ["O", 0.7836, 0.3681, 0.8101], ["Si", 0.8622, 0.173, 0.6061], ["Si", 0.0078, 0.4937, 0.5033], ["N", 0.0525, 0.3601, 0.4677], ["O", 0.7566, 0.5089, 0.7346], ["Si", 0.1336, 0.9685, 0.8172], ["N", 0.9561, 0.6339, 0.4701], ["O", 0.9699, 0.9569, 0.4907], ["O", 0.2421, 0.5049, 0.8778], ["O", 0.4244, 0.4628, 0.9478], ["Si", 0.7898, 0.6755, 0.7345], ["Si", 0.2232, 0.6103, 0.5738], ["O", 0.4782, 0.35, 0.8738], ["O", 0.8578, 0.7309, 0.7801], ["Si", 0.4377, 0.2505, 0.7554], ["O", 0.8096, 0.3371, 0.6076], ["O", 0.5666, 0.2439, 0.9507], ["O", 0.7713, 0.0977, 0.5681], ["N", 0.272, 0.3173, 0.7516], ["O", 0.0065, 0.6543, 0.8556], ["O", 0.5144, 0.0774, 0.8794], ["O", 0.3811, 0.5564, 0.5678], ["O", 0.5237, 0.0329, 0.5515], ["O", 0.1791, 0.5566, 0.7152], ["Si", 0.5709, 0.2239, 0.8961], ["Si", 0.0893, 0.508, 0.853], ["O", 0.4131, 0.2817, 0.5724], ["O", 0.0495, 0.8498, 0.9762], ["O", 0.7153, 0.8355, 0.5589], ["O", 0.2596, 0.074, 0.5487], ["O", 0.3533, 0.4506, 0.4622], ["Si", 0.1605, 0.179, 0.7372], ["O", 0.9501, 0.1467, 0.9759], ["O", 0.2453, 0.2544, 0.9765], ["N", 0.5011, 0.1827, 0.7058]]}, "structure_after_r2scan": {"lattice_angstrom": [[8.708, 4.354, 0.0], [-4.354, 8.708, 0.0], [0.0, 0.0, 29.84]], "sites_fractional": [["Si", 0.0305, 0.0026, 0.4428], ["Si", 0.318, 0.1049, 0.4346], ["Si", 0.2072, 0.4001, 0.436], ["Si", 0.501, 0.5002, 0.4359], ["Si", 0.3862, 0.7952, 0.4343], ["Si", 0.666, 0.9015, 0.4417], ["Si", 0.6062, 0.2022, 0.4355], ["Si", 0.9026, 0.2993, 0.4373], ["Si", 0.7986, 0.5986, 0.4386], ["Si", 0.0984, 0.6992, 0.4368], ["C", 0.2551, 0.2518, 0.4002], ["C", 0.3515, 0.9499, 0.3993], ["C", 0.4474, 0.6481, 0.4002], ["C", 0.5524, 0.3512, 0.4005], ["C", 0.649, 0.0481, 0.4012], ["C", 0.7493, 0.7566, 0.4059], ["C", 0.8503, 0.4505, 0.4014], ["C", 0.9559, 0.1455, 0.4044], ["C", 0.0512, 0.8519, 0.4026], ["C", 0.1521, 0.5504, 0.4006], ["Si", 0.102, 0.1994, 0.3654], ["Si", 0.1994, 0.9005, 0.3644], ["Si", 0.2994, 0.5991, 0.364], ["Si", 0.4026, 0.3017, 0.3641], ["Si", 0.501, 0.9996, 0.3638], ["Si", 0.6003, 0.7012, 0.3657], ["Si", 0.7018, 0.4007, 0.3646], ["Si", 0.803, 0.0972, 0.3663], ["Si", 0.8992, 0.8036, 0.3667], ["Si", 0.0006, 0.5002, 0.365], ["C", 0.15, 0.05, 0.3283], ["C", 0.45, 0.15, 0.3283], ["C", 0.35, 0.45, 0.3283], ["C", 0.65, 0.55, 0.3283], ["C", 0.55, 0.85, 0.3283], ["C", 0.85, 0.95, 0.3283], ["C", 0.75, 0.25, 0.3283], ["C", 0.05, 0.35, 0.3283], ["C", 0.95, 0.65, 0.3283], ["C", 0.25, 0.75, 0.3283], ["Si", 0.0, 0.0, 0.2918], ["Si", 0.3, 0.1, 0.2918], ["Si", 0.2, 0.4, 0.2918], ["Si", 0.5, 0.5, 0.2918], ["Si", 0.4, 0.8, 0.2918], ["Si", 0.7, 0.9, 0.2918], ["Si", 0.6, 0.2, 0.2918], ["Si", 0.9, 0.3, 0.2918], ["Si", 0.8, 0.6, 0.2918], ["Si", 0.1, 0.7, 0.2918], ["C", 0.25, 0.25, 0.2553], ["C", 0.35, 0.95, 0.2553], ["C", 0.45, 0.65, 0.2553], ["C", 0.55, 0.35, 0.2553], ["C", 0.65, 0.05, 0.2553], ["C", 0.75, 0.75, 0.2553], ["C", 0.85, 0.45, 0.2553], ["C", 0.95, 0.15, 0.2553], ["C", 0.05, 0.85, 0.2553], ["C", 0.15, 0.55, 0.2553], ["Si", 0.1, 0.2, 0.2189], ["Si", 0.2, 0.9, 0.2189], ["Si", 0.3, 0.6, 0.2189], ["Si", 0.4, 0.3, 0.2189], ["Si", 0.5, 1.0, 0.2189], ["Si", 0.6, 0.7, 0.2189], ["Si", 0.7, 0.4, 0.2189], ["Si", 0.8, 0.1, 0.2189], ["Si", 0.9, 0.8, 0.2189], ["Si", 1.0, 0.5, 0.2189], ["C", 0.15, 0.05, 0.1824], ["C", 0.45, 0.15, 0.1824], ["C", 0.35, 0.45, 0.1824], ["C", 0.65, 0.55, 0.1824], ["C", 0.55, 0.85, 0.1824], ["C", 0.85, 0.95, 0.1824], ["C", 0.75, 0.25, 0.1824], ["C", 0.05, 0.35, 0.1824], ["C", 0.95, 0.65, 0.1824], ["C", 0.25, 0.75, 0.1824], ["Si", 0.0, 0.0, 0.1459], ["Si", 0.3, 0.1, 0.1459], ["Si", 0.2, 0.4, 0.1459], ["Si", 0.5, 0.5, 0.1459], ["Si", 0.4, 0.8, 0.1459], ["Si", 0.7, 0.9, 0.1459], ["Si", 0.6, 0.2, 0.1459], ["Si", 0.9, 0.3, 0.1459], ["Si", 0.8, 0.6, 0.1459], ["Si", 0.1, 0.7, 0.1459], ["C", 0.25, 0.25, 0.1094], ["C", 0.35, 0.95, 0.1094], ["C", 0.45, 0.65, 0.1094], ["C", 0.55, 0.35, 0.1094], ["C", 0.65, 0.05, 0.1094], ["C", 0.75, 0.75, 0.1094], ["C", 0.85, 0.45, 0.1094], ["C", 0.95, 0.15, 0.1094], ["C", 0.05, 0.85, 0.1094], ["C", 0.15, 0.55, 0.1094], ["Si", 0.0995, 0.2008, 0.0732], ["Si", 0.1981, 0.9028, 0.0736], ["Si", 0.2985, 0.6034, 0.0734], ["Si", 0.4026, 0.3032, 0.0717], ["Si", 0.5008, 0.0019, 0.0737], ["Si", 0.5978, 0.698, 0.0728], ["Si", 0.6953, 0.3966, 0.0708], ["Si", 0.8002, 0.0969, 0.0728], ["Si", 0.9013, 0.7973, 0.0735], ["Si", 0.9997, 0.499, 0.0731], ["C", 0.149, 0.0521, 0.0368], ["C", 0.4534, 0.1514, 0.0351], ["C", 0.3478, 0.4565, 0.0358], ["C", 0.6406, 0.5459, 0.0324], ["C", 0.5501, 0.8511, 0.0386], ["C", 0.8524, 0.9447, 0.0373], ["C", 0.7467, 0.2431, 0.0342], ["C", 0.0484, 0.3497, 0.0365], ["C", 0.9485, 0.6472, 0.0366], ["C", 0.2469, 0.755, 0.0374], ["Si", 0.0002, 0.9982, 0.0014], ["Si", 0.2973, 0.1077, 0.0016], ["Si", 0.1974, 0.4034, 0.0013], ["Si", 0.4744, 0.5336, 0.9958], ["Si", 0.3944, 0.8213, 0.0037], ["Si", 0.7052, 0.8817, 0.0032], ["Si", 0.6086, 0.1655, 0.9971], ["Si", 0.9002, 0.2949, 0.0011], ["Si", 0.7999, 0.5919, 0.0009], ["Si", 0.0987, 0.7018, 0.0017], ["O", 0.5216, 0.8381, 0.4628], ["O", 0.9994, 0.3825, 0.8718], ["O", 0.0308, 0.1203, 0.5981], ["Si", 0.7835, 0.454, 0.5711], ["O", 0.5123, 0.6175, 0.8799], ["O", 0.1284, 0.4729, 0.7993], ["O", 0.9097, 0.6878, 0.6938], ["O", 0.347, 0.9622, 0.9764], ["O", 0.6473, 0.5497, 0.4616], ["O", 0.6554, 0.7403, 0.7236], ["O", 0.5697, 0.3706, 0.7567], ["Si", 0.6925, 0.9841, 0.5406], ["O", 0.201, 0.5576, 0.6265], ["N", 0.4861, 0.8574, 0.8116], ["Si", 0.6962, 0.4452, 0.7811], ["O", 0.7935, 0.1155, 0.7418], ["Si", 0.411, 0.1093, 0.5739], ["Si", 0.4273, 0.0196, 0.8375], ["O", 0.4608, 0.1535, 0.4612], ["O", 0.4897, 0.915, 0.6956], ["O", 0.8274, 0.1436, 0.6583], ["O", 0.1234, 0.0758, 0.7788], ["Si", 0.2479, 0.4796, 0.7618], ["O", 0.7527, 0.2379, 0.8854], ["Y", 0.619, 0.9846, 0.7581], ["Si", 0.4116, 0.0628, 0.6794], ["N", 0.2667, 0.0071, 0.8541], ["O", 0.7586, 0.5058, 0.8833], ["O", 0.1823, 0.0587, 0.4622], ["Si", 0.8335, 0.3678, 0.8649], ["N", 0.4798, 0.1228, 0.7934], ["O", 0.7516, 0.2519, 0.461], ["Si", 0.7769, 0.7555, 0.6041], ["O", 0.2645, 0.0708, 0.7044], ["O", 0.9181, 0.8302, 0.6227], ["Y", 0.6741, 0.3245, 0.6797], ["O", 0.9962, 0.906, 0.8332], ["O", 0.6466, 0.5797, 0.8071], ["Si", 0.546, 0.7638, 0.6805], ["O", 0.7161, 0.9777, 0.4876], ["Si", 0.4909, 0.4254, 0.5854], ["O", 0.6456, 0.7683, 0.638], ["Y", 0.1046, 0.9585, 0.5492], ["O", 0.2447, 0.7497, 0.4621], ["O", 0.6599, 0.0173, 0.9751], ["O", 0.1563, 0.7803, 0.6721], ["Si", 0.9947, 0.8141, 0.6713], ["O", 0.9689, 0.9499, 0.7003], ["O", 0.8786, 0.4373, 0.5283], ["O", 0.41, 0.671, 0.6763], ["O", 0.8133, 0.5962, 0.5976], ["O", 0.7522, 0.7391, 0.9755], ["Si", 0.912, 0.1046, 0.7054], ["O", 0.3633, 0.594, 0.7821], ["O", 0.4423, 0.6885, 0.9752], ["Si", 0.6673, 0.625, 0.8596], ["O", 0.2072, 0.8117, 0.7908], ["O", 0.1328, 0.525, 0.5382], ["O", 0.5455, 0.4317, 0.6371], ["O", 0.4018, 0.0573, 0.6266], ["Si", 0.3604, 0.755, 0.7976], ["Si", 0.9204, 0.7593, 0.8329], ["Si", 0.4214, 0.4804, 0.8946], ["O", 0.2054, 0.7664, 0.5692], ["O", 0.6282, 0.4444, 0.5548], ["O", 0.1481, 0.5531, 0.976], ["O", 0.8504, 0.4438, 0.9758], ["O", 0.7704, 0.758, 0.8587], ["O", 0.0373, 0.2144, 0.7122], ["Si", 0.2437, 0.6369, 0.6715], ["O", 0.8028, 0.3597, 0.8105], ["Si", 0.8796, 0.1695, 0.6047], ["Si", 0.0127, 0.4938, 0.5026], ["N", 0.0548, 0.36, 0.467], ["O", 0.7761, 0.5005, 0.7351], ["Si", 0.1519, 0.959, 0.8177], ["N", 0.9583, 0.6331, 0.4696], ["O", 0.9726, 0.9542, 0.4902], ["O", 0.2598, 0.4981, 0.8771], ["O", 0.4377, 0.4591, 0.9478], ["Si", 0.8069, 0.6672, 0.7348], ["Si", 0.2318, 0.6067, 0.5737], ["O", 0.4962, 0.3444, 0.8732], ["O", 0.8747, 0.726, 0.78], ["Si", 0.4564, 0.2414, 0.7548], ["O", 0.8237, 0.3326, 0.6074], ["O", 0.5758, 0.2415, 0.95], ["O", 0.7832, 0.0974, 0.5675], ["N", 0.2913, 0.3091, 0.7517], ["O", 0.0233, 0.6443, 0.8542], ["O", 0.5339, 0.0721, 0.8781], ["O", 0.3876, 0.5452, 0.5688], ["O", 0.5391, 0.0231, 0.5539], ["O", 0.2001, 0.5474, 0.7149], ["Si", 0.5873, 0.2181, 0.8964], ["Si", 0.1072, 0.4987, 0.8527], ["O", 0.4337, 0.2736, 0.5756], ["O", 0.0494, 0.8495, 0.9761], ["O", 0.7362, 0.8322, 0.559], ["O", 0.2796, 0.0736, 0.5465], ["O", 0.3547, 0.4504, 0.4614], ["Si", 0.1791, 0.1711, 0.7386], ["O", 0.9503, 0.1466, 0.9761], ["O", 0.2468, 0.2545, 0.9766], ["N", 0.5169, 0.1757, 0.7045]]}, "definitions": "The barrier for holes is the channel's valence edge less the insulator's, and that for electrons is the insulator's conduction edge less the channel's. By our own rule, the glass's valence edge passes over one filled level for every 20 anions, which in oxides usually puts it 0.2 to 0.7 eV under the highest, and with nitrogen can put it further. Its conduction edge passes over up to as many empty levels that are spread over fewer than ten atoms.", "run_times": ["r²SCAN and HSE06 on the channel's crystal in our DFT code (8 atoms): 9 s on 16 vCPUs (AMD EPYC).", "melt, quench and vibrations of the glass with PET-MAD, 6 runs (114 atoms): 2,465 to 4,131 s each on 4 vCPUs (AMD EPYC).", "r²SCAN relaxation of the glass in our DFT code, 6 runs (114 atoms): 252 to 622 s each on 16 vCPUs (Intel Xeon).", "levels of the glass in our DFT code, once with HSE06 and twice with dielectric-dependent PBE0, 6 runs (114 atoms): 255 to 846 s each on 16 vCPUs (Intel Xeon).", "melt and quench of the insulator on the channel with PET-MAD, 10 runs (235 atoms): 722 to 1,293 s each on 16 vCPUs (AMD EPYC, Intel Xeon).", "r²SCAN relaxation of the stack in our DFT code, 10 runs (235 atoms): 107 to 227 s each on 16 vCPUs (Intel Xeon)."]}